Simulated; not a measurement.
{"formula": "Bi4In2S9", "space_group": "P-3c1", "property": "point defect", "of": {"defect": "Bi vacancy", "site": ["Bi", "4d", "1/3", "2/3", 0.02]}, "method": {"name": "r²SCAN+rVV10 supercell at one k-point, searched from several starting structures in PBEsol, corrected for its size, and set against HSE06's band edges", "program": "VASP 6.6.1, with our DFT code for the band edges and the permittivity, and pydefect 0.10.1 for the correction"}, "notes": ["Charges from +1 to −3 were calculated, in a supercell of 90 atoms whose images lie 11.9 Å apart. There, at one mean-value k-point, away from Γ, VASP relaxed 27 defect structures with PBEsol, and then, with r²SCAN+rVV10, the best at each charge that the defect held. A relaxation stops, often at its first step in the second functional, once it is predicted to gain under 4 meV more in the first or 8 meV in the second, and that gain is counted. One that runs out of steps may have up to 50 meV left. The size correction (after Kumagai and Oba) uses a static permittivity of 36 to 42 by axis. Of two sites it is on the one that is lowest at a charge of −3, by 0.42 eV in PBEsol. Its other charges were started only there, and on another site its levels may differ.", "At a charge of −1 or above, the vacancy's holes can bond the anions around it in many ways. So further starting structures brought those anions together, or moved one towards the empty site. The most promising new structures, if any, were also relaxed in r²SCAN+rVV10, and count where it finds them clearly lower. A still lower one isn't ruled out.", "Only the nearest neighbours are listed, so longer bonds may be left out.", "The remaining notes are on the crystal's structure and ground state.", "The ground state's band edges weren't searched for again with spin–orbit coupling, so its gap with that may be too wide. The ground state's two gaps alone don't show whether spin–orbit coupling has inverted the bands.", "Without spin–orbit coupling, the gap in r²SCAN+rVV10 of a compound of Pb, Bi or Po can be far wider than the real one, as it is in PbTe and Bi₂Te₃.", "With spin–orbit coupling a gap in r²SCAN+rVV10 is usually too narrow, unless the bands are inverted, so it needn't be nearer the real one than the gap without."], "caution": "Some of these results are doubtful; see the notes after them.", "structure": {"cell": {"a": 6.896, "c": 18.559}, "sites": [["Bi", "4d", "1/3", "2/3", 0.02], ["Bi", "4d", "1/3", "2/3", 0.3137], ["In", "4c", 0, 0, 0.1509], ["S", "6f", 0.2833, 0, 0.25], ["S", "12g", 0.0316, 0.348, 0.9142]], "relaxed_in": "r²SCAN+rVV10", "starting_structure": "a calculated one from the Alexandria database"}, "values": {"host_band_gap_eV": 1.26, "stable_charges": [1, -1, -3], "further_charges_may_be_stable": true, "transition_levels": [{"charges": "+1/-1", "above_valence_band_eV": 0.3, "below_conduction_band_eV": 0.96}, {"charges": "-1/-3", "above_valence_band_eV": 0.35, "below_conduction_band_eV": 0.9}], "formation_energy_with_fermi_level_at_valence_band_top_eV": {"+1": 1.04, "-1": 1.64, "-3": 2.34}, "formation_energy_with_fermi_level_in_mid_gap_eV": 0.46, "growth_for_these_energies": {"favours_the_defect": "most", "chemical_potentials_from_elements_at_0_K_eV": {"Bi": -1.13}, "in_equilibrium_with": ["the phases into which the crystal would decompose, in its place", "elemental S", "solid Bi₂S₃ from the Materials Project"]}, "opposite_growth": {"chemical_potentials_from_elements_at_0_K_eV": {"Bi": 0.0}, "in_equilibrium_with": ["the phases into which the crystal would decompose, in its place", "elemental Bi"], "adds_to_formation_energy_eV": 1.13}}, "ground_state": {"method": "r²SCAN+rVV10", "program": "our DFT code", "energy_above_hull_meV_per_atom": 69, "magnetic_order": "none"}, "notes_on_the_results": {"notes": ["Aligned by the mean electrostatic potential, HSE06's valence-band top lies 0.22 eV below r²SCAN+rVV10's, and its conduction-band bottom 0.08 eV above r²SCAN+rVV10's, whose gap is 0.96 eV with the supercell's settings. These values leave out spin–orbit coupling, which narrows the ground state's gap by 0.34 eV. Unless it is said below, a deep level stays put while those edges move, so its depth changes by that edge's shift.", "The level (+1/−1) takes more than one electron at once (negative U), and there the charge 0 lies 0.29 eV higher by a hydrogen-like estimate. The level (−1/−3) takes more than one electron at once (negative U), and there the charge −2 lies 0.29 eV higher by a hydrogen-like estimate.", "At a charge of −3, its 6 nearest S (at first 2.75 to 2.90 Å away) move about 0.1 Å inwards. At a charge of −1, one S atom nearby moves 1.0 Å, and then has 1 S at 2.06 Å, while one other S atom moves 0.9 Å. At a charge of +1, one S atom nearby moves 2.8 Å, into the empty site, and then has 2 S at 2.03 to 2.13 Å.", "These energies put the crystal 69 meV per atom above its competing phases of other formulas, so it is taken as level with them, which narrows the chemical potentials' range or fixes them.", "With the Fermi level at the valence-band top, In on Bi's site and a distant vacancy of In together cost 1.2 eV less, so there this vacancy may turn into such a pair.", "With the Fermi level less than 0.48 eV below the conduction-band bottom its energy is below zero, so it would form until it had pushed the Fermi level back. No growth is in equilibrium with so unstable a crystal. Its own atoms' chemical potentials are on average 0.07 eV higher than those that are used, and one element's may be many times that, which would shift the formation energies, but not the levels."], "on_the_method": {"known_error": "This sort of defect wasn't checked systematically, but donors' levels deeper than 0.1 eV were 0.4 eV from measured ones on average, and anion vacancies' 0.6 eV; formation energies were 0.5 eV off for Schottky and Frenkel pairs, nearly all in halides, and a like calculation of neutral oxygen vacancies was 0.8 eV off."}}, "run_times": {"this_property": ["Our DFT code, r²SCAN single point (30 atoms, 36 k-points): 43 s on 4 vCPUs (Intel Xeon Platinum 8259CL).", "Our DFT code, r²SCAN single point (30 atoms, 72 k-points): 13 s on 16 vCPUs (AMD EPYC).", "Our DFT code, r²SCAN single point with band energies, 2 runs (30 atoms, 36 k-points): 11 s (bands at 4 k-points) and 26 s (bands at 48 k-points) on 16 vCPUs (AMD EPYC).", "Our DFT code, HSE06 single point (30 atoms, 36 k-points): 3.1 min on 32 vCPUs (AMD EPYC).", "Our DFT code, r²SCAN single point with band energies (30 atoms, 36 k-points, bands at 4 k-points): 18 s on 4 vCPUs (AMD EPYC 9R45).", "Our DFT code, r²SCAN DFPT Γ-point phonons, permittivity and Born charges with their ground state (30 atoms, 36 k-points, further k-points of its own for the field's response): 11 s on one H100 GPU.", "pydefect, finite-size charge corrections, 34 runs: 2 to 5 s each on 4 vCPUs, summing to 93 s.", "Its runs, timed or not, include those on the perfect crystal, and any on an element, but not those behind its hull of competing phases."]}}